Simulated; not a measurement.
{"material": "amorphous SiO₂/largely crystalline HfO₂ with an oxide layer of 75% Nb and 25% Y", "family": "dipole layers between amorphous silica and largely crystalline hafnia", "design": {"dopant": "Y", "codopant": "Nb", "share": 75}, "added_cations_1e14_per_cm2": {"Nb": 5.44, "Y": 1.81}, "method": "Learned potentials made this structure. NEP89 quenched the two films, and PET-MAD relaxed them, and then, with every mass set to 25 u, melted the middle of the stack at 5000 K, held it at 3200 K for 4.5 ps, cooled it to 1400 K in 9 ps and then to 100 K, and relaxed it. r²SCAN at 500 eV (PAW, Γ point, dipole correction) then relaxed it for up to 12 steps, towards 0.12 eV/Å. Atoms tagged 0 stayed where the potentials put them, and those tagged 2 moved as one body. The undoped stacks' and crystalline oxides' values were calculated beforehand in the DFT code, with the same PAW files. A threshold shift is the vacuum step of a blank, which is the same stack with a layer of HfO₂, less this stack's.", "check_against_measurements": "This method missed its check: for six elements, differences between mean shifts were 0.32 V off, where 0.25 was allowed and predicting no change gives 0.44. That supports a large change's direction, and not its size. The other quantities are unchecked. No measured shift was compared for Nb. Measured with Y alone, in other stacks: −0.14 V for 0.1 nm of its oxide, and −0.22 V for 0.7 nm (Zheng et al., IEEE Transactions on Electron Devices, 2022).", "limits": "There is no silicon channel, gate metal or fixed charge, and the layer was put at the interface by hand. The potentials have no explicit long-range electrostatics. PET-MAD's energies favour large dipoles more than r²SCAN's do, so it probably exaggerates differences between layers. The slab's free faces can set its gap. The melt's height is fixed by an assumed volume for each oxide, which the added thickness mostly repeats.", "note": "This is one small glass. Its step scatters from glass to glass by 0.6 to 1.2 V, depending on the layer, so only the mean of many is a prediction. A state's shares are as the DFT code divides it among the atoms, and another division would give other shares.", "zero_of_the_shifts": "The blank only adds HfO₂ to HfO₂, which should shift nothing, yet its vacuum step lies 0.26 ± 0.05 V from that of the stack with no layer, for an unknown cause. So the zero of these shifts is unsure by about that much, and those from the blank were mostly more negative than the measured ones. This layer's mean shift is negative from the blank and positive from the stack with no layer, so the calculation doesn't show which way it moves a threshold.", "threshold_shift_of_all_cells_V": {"mean": -0.268, "standard_error": 0.062, "cells": 126, "mean_from_the_stack_with_no_layer": 0.007}, "r2SCAN": {"vacuum_step_hafnia_less_silica_eV": -2.005, "slab_gap_eV": 3.287, "highest_filled_state_shares": {"O": 0.94, "Si": 0.0, "Hf": 0.05, "Nb": 0.0, "Y": 0.0}, "lowest_empty_state_shares": {"O": 0.31, "Si": 0.01, "Hf": 0.02, "Nb": 0.66, "Y": 0.0}, "threshold_shift_V": 1.257, "largest_force_left_eV_per_angstrom": 0.121, "dopants": {"Nb": {"effective_coordination_number": 5.09, "oxygen_bond_angstrom": 1.938, "share_of_its_oxygens_on_Si": 0.36, "share_of_its_oxygens_on_Hf": 0.5}, "Y": {"effective_coordination_number": 4.42, "oxygen_bond_angstrom": 2.178, "share_of_its_oxygens_on_Si": 0.6, "share_of_its_oxygens_on_Hf": 0.3}}, "Si_O_Si_bridges": 39, "oxygens_on_one_Si": 18, "O_O_bonds": 0}, "structure_from_the_learned_potentials": {"cell_angstrom": [10.5, 10.5, 29.0], "elements": "O Si Si O Si Si O O O O O O O O Si Si O Si O O Si O Si O O O O O O O O O Si Si Si Si O Si O O O O O O O O O Si Si Si O O Si O Si Si Si O O Si O Si O O O O O O O O Si O O O O Hf O Hf Hf O O Hf O O Hf O O O O O O O O O Hf O O O O Hf Hf O Hf Hf Hf O O Hf O Hf O O Hf Hf Hf O Hf O Hf Hf O Hf O O O O O O O O O O O O Hf O O Hf O O Hf Hf O O Nb Nb Nb O O Y O O O O O Y O O O Nb Nb O Nb O O O O O O O", "tags": "00111101010010011110101010000111100000111001111110000100010111100000100121211221211121122222111212121221122221222221121211111112212111122221121211111111111111111111111111", "positions_angstrom": [[3.792, 8.636, 7.413], [7.759, 6.128, 5.68], [9.687, 1.22, 9.225], [6.359, 0.29, 9.853], [10.394, 8.837, 8.667], [1.433, 10.324, 10.669], [2.529, 9.743, 5.484], [4.244, 4.995, 9.608], [0.84, 8.974, 7.287], [9.631, 7.403, 8.691], [9.82, 1.981, 7.815], [0.315, 0.647, 5.795], [0.887, 8.958, 9.95], [5.934, 2.507, 5.389], [5.158, 8.145, 8.154], [5.752, 1.33, 14.51], [0.384, 8.0, 14.474], [3.157, 1.223, 8.832], [4.532, 1.514, 13.448], [5.305, 6.587, 7.772], [0.839, 6.448, 14.605], [7.894, 6.068, 7.291], [3.73, 2.884, 13.158], [7.062, 10.428, 5.344], [8.709, 2.24, 10.089], [6.581, 5.103, 5.232], [7.075, 1.338, 7.542], [5.059, 8.904, 5.106], [7.426, 7.683, 5.271], [5.191, 8.405, 9.719], [5.128, 9.604, 12.034], [7.972, 4.102, 12.035], [8.868, 3.771, 10.747], [0.003, 4.905, 5.819], [1.467, 10.311, 6.568], [2.9, 5.617, 5.613], [6.392, 8.9, 7.411], [5.436, 4.038, 5.697], [4.273, 3.574, 11.803], [3.817, 3.889, 14.403], [9.448, 9.612, 15.64], [0.161, 3.307, 5.665], [8.515, 2.015, 5.493], [10.45, 3.768, 11.353], [1.283, 10.222, 12.254], [0.537, 1.093, 10.117], [3.1, 2.679, 9.576], [9.458, 0.25, 16.807], [6.065, 1.498, 8.815], [7.073, 1.446, 5.923], [10.377, 5.223, 7.418], [4.625, 1.343, 8.121], [3.629, 8.592, 5.777], [8.826, 4.916, 9.551], [6.535, 8.962, 5.772], [9.963, 1.967, 6.195], [4.356, 5.309, 8.037], [5.822, 2.827, 9.752], [9.2, 5.596, 5.098], [4.381, 3.486, 10.197], [2.933, 0.138, 10.037], [5.98, 9.457, 10.645], [9.359, 10.136, 8.823], [1.372, 5.433, 5.145], [4.016, 4.548, 5.026], [2.956, 5.472, 7.238], [5.168, 4.098, 7.312], [2.117, 0.875, 7.642], [9.891, 5.896, 15.199], [3.246, 7.139, 5.205], [9.157, 5.873, 8.27], [6.49, 2.689, 14.767], [4.378, 7.496, 23.974], [3.092, 4.02, 18.028], [0.881, 10.311, 23.929], [6.162, 0.143, 19.92], [4.253, 9.188, 20.352], [0.88, 3.691, 22.439], [4.381, 8.942, 22.452], [1.316, 3.733, 15.459], [6.133, 5.106, 21.958], [2.511, 5.265, 19.781], [8.402, 3.62, 16.588], [6.015, 9.24, 18.565], [4.38, 3.69, 22.442], [10.015, 10.061, 18.216], [1.081, 1.345, 20.142], [6.132, 10.356, 21.968], [0.88, 5.056, 23.914], [7.878, 10.31, 23.929], [7.882, 5.057, 23.914], [2.631, 5.104, 21.958], [9.687, 2.433, 18.626], [0.055, 1.27, 16.167], [2.588, 0.16, 19.898], [7.878, 2.252, 23.97], [7.408, 8.296, 16.516], [7.878, 7.497, 23.973], [4.321, 1.298, 20.234], [6.129, 6.352, 23.544], [7.78, 8.064, 18.582], [4.378, 2.25, 23.972], [0.88, 8.944, 22.455], [9.783, 4.94, 19.748], [7.648, 2.55, 18.219], [2.631, 2.576, 22.157], [9.63, 7.83, 22.163], [7.88, 8.943, 22.453], [9.629, 10.356, 21.973], [6.268, 5.339, 19.779], [6.129, 7.829, 22.162], [2.63, 10.357, 21.97], [9.629, 6.351, 23.544], [9.628, 1.109, 23.553], [2.63, 6.352, 23.544], [0.894, 9.237, 20.274], [10.328, 3.302, 16.78], [0.88, 2.252, 23.969], [9.781, 0.622, 19.947], [6.13, 1.105, 23.551], [9.634, 7.6, 17.593], [0.856, 7.99, 18.667], [2.13, 2.512, 12.948], [4.232, 3.857, 20.313], [0.978, 4.003, 20.372], [8.073, 6.385, 19.659], [7.825, 1.292, 19.962], [9.629, 2.577, 22.159], [4.384, 10.308, 23.926], [0.163, 4.851, 17.972], [4.381, 5.056, 23.915], [5.944, 3.912, 18.373], [0.647, 6.524, 19.992], [7.889, 3.95, 20.151], [4.327, 7.899, 18.783], [9.631, 5.104, 21.957], [6.128, 2.577, 22.158], [7.879, 3.692, 22.44], [2.631, 7.83, 22.162], [4.416, 6.322, 20.05], [2.98, 4.67, 16.021], [2.63, 1.107, 23.552], [7.942, 9.224, 20.251], [0.88, 7.497, 23.973], [6.58, 9.007, 13.181], [3.651, 10.241, 16.676], [5.842, 7.06, 15.965], [5.519, 7.834, 14.223], [2.604, 9.315, 18.275], [7.871, 4.157, 14.272], [1.078, 5.562, 13.253], [3.205, 1.24, 17.943], [9.775, 3.022, 13.99], [7.309, 8.819, 11.381], [7.396, 6.158, 15.296], [0.637, 10.233, 14.242], [4.822, 5.603, 16.179], [6.084, 6.788, 18.169], [5.039, 0.647, 15.825], [4.394, 2.67, 18.804], [0.672, 3.707, 13.064], [2.123, 6.378, 15.555], [8.942, 7.632, 15.449], [2.55, 6.818, 18.391], [2.422, 10.157, 15.415], [5.84, 1.493, 18.326], [6.797, 0.174, 13.983], [8.023, 0.867, 17.122], [4.436, 8.442, 16.681], [8.239, 8.145, 13.792]]}, "structure_after_r2SCAN": {"cell_angstrom": [10.5, 10.5, 29.0], "elements": "O Si Si O Si Si O O O O O O O O Si Si O Si O O Si O Si O O O O O O O O O Si Si Si Si O Si O O O O O O O O O Si Si Si O O Si O Si Si Si O O Si O Si O O O O O O O O Si O O O O Hf O Hf Hf O O Hf O O Hf O O O O O O O O O Hf O O O O Hf Hf O Hf Hf Hf O O Hf O Hf O O Hf Hf Hf O Hf O Hf Hf O Hf O O O O O O O O O O O O Hf O O Hf O O Hf Hf O O Nb Nb Nb O O Y O O O O O Y O O O Nb Nb O Nb O O O O O O O", "tags": "00111101010010011110101010000111100000111001111110000100010111100000100121211221211121122222111212121221122221222221121211111112212111122221121211111111111111111111111111", "positions_angstrom": [[3.792, 8.636, 7.413], [7.759, 6.128, 5.68], [9.761, 1.204, 9.22], [6.388, 0.304, 9.833], [10.401, 8.819, 8.656], [1.541, 10.264, 10.562], [2.529, 9.743, 5.484], [4.241, 4.987, 9.603], [0.84, 8.974, 7.287], [9.62, 7.403, 8.684], [9.82, 1.981, 7.815], [0.315, 0.647, 5.795], [0.933, 8.905, 9.907], [5.934, 2.507, 5.389], [5.158, 8.145, 8.154], [6.134, 1.284, 14.352], [0.84, 8.094, 14.246], [3.172, 1.22, 8.813], [4.868, 1.496, 13.34], [5.305, 6.587, 7.772], [1.344, 6.561, 14.386], [7.894, 6.068, 7.291], [3.971, 2.822, 13.143], [7.062, 10.428, 5.344], [8.857, 2.232, 10.139], [6.581, 5.103, 5.232], [7.075, 1.338, 7.542], [5.059, 8.904, 5.106], [7.426, 7.683, 5.271], [5.2, 8.407, 9.719], [5.372, 9.567, 12.054], [8.111, 4.074, 12.028], [9.04, 3.764, 10.766], [0.003, 4.905, 5.819], [1.467, 10.311, 6.568], [2.9, 5.617, 5.613], [6.392, 8.9, 7.411], [5.436, 4.038, 5.697], [4.358, 3.584, 11.778], [4.162, 3.801, 14.392], [9.889, 9.698, 15.425], [0.161, 3.307, 5.665], [8.515, 2.015, 5.493], [10.599, 3.772, 11.448], [1.502, 10.198, 12.137], [0.65, 1.048, 10.044], [3.122, 2.651, 9.605], [9.885, 0.338, 16.583], [6.067, 1.499, 8.8], [7.073, 1.446, 5.923], [10.377, 5.223, 7.418], [4.625, 1.343, 8.121], [3.629, 8.592, 5.777], [8.921, 4.906, 9.571], [6.535, 8.962, 5.772], [9.963, 1.967, 6.195], [4.356, 5.309, 8.037], [5.855, 2.835, 9.725], [9.2, 5.596, 5.098], [4.413, 3.479, 10.175], [3.035, 0.064, 9.949], [6.067, 9.439, 10.591], [9.391, 10.131, 8.838], [1.372, 5.433, 5.145], [4.016, 4.548, 5.026], [2.956, 5.472, 7.238], [5.168, 4.098, 7.312], [2.117, 0.875, 7.642], [10.42, 6.012, 15.045], [3.246, 7.139, 5.205], [9.157, 5.873, 8.27], [6.774, 2.646, 14.785], [4.871, 7.376, 23.742], [3.55, 3.88, 17.815], [1.373, 10.19, 23.697], [6.638, 0.071, 19.693], [4.736, 9.082, 20.128], [1.373, 3.571, 22.207], [4.873, 8.822, 22.22], [1.724, 3.912, 15.214], [6.625, 4.986, 21.726], [3.013, 5.119, 19.566], [8.745, 3.83, 16.506], [6.515, 9.157, 18.363], [4.872, 3.57, 22.209], [10.304, 10.128, 18.001], [1.542, 1.229, 19.873], [6.625, 10.235, 21.736], [1.372, 4.936, 23.682], [8.37, 10.19, 23.696], [8.375, 4.937, 23.682], [3.123, 4.984, 21.726], [10.114, 2.637, 18.448], [0.538, 1.352, 16.017], [3.04, 0.029, 19.667], [8.37, 2.132, 23.738], [7.905, 8.302, 16.331], [8.37, 7.377, 23.741], [4.788, 1.186, 20.031], [6.622, 6.232, 23.312], [8.333, 7.998, 18.364], [4.87, 2.13, 23.74], [1.373, 8.824, 22.222], [10.293, 4.715, 19.459], [8.067, 2.583, 18.01], [3.123, 2.456, 21.925], [10.123, 7.709, 21.93], [8.372, 8.823, 22.221], [10.121, 10.236, 21.74], [6.801, 5.279, 19.569], [6.622, 7.709, 21.929], [3.122, 10.237, 21.738], [10.122, 6.231, 23.312], [10.121, 0.989, 23.321], [3.122, 6.232, 23.312], [1.367, 9.099, 20.017], [10.677, 3.407, 16.456], [1.372, 2.132, 23.737], [10.222, 0.54, 19.774], [6.622, 0.985, 23.319], [10.174, 7.612, 17.383], [1.398, 7.768, 18.449], [2.354, 2.43, 13.009], [4.666, 3.727, 20.107], [1.491, 3.859, 20.142], [8.635, 6.268, 19.372], [8.301, 1.224, 19.698], [10.121, 2.457, 21.927], [4.876, 10.188, 23.694], [0.745, 4.868, 17.694], [4.873, 4.936, 23.682], [6.356, 3.866, 18.199], [1.21, 6.357, 19.788], [8.328, 3.86, 19.967], [4.842, 7.781, 18.589], [10.123, 4.984, 21.725], [6.62, 2.457, 21.926], [8.371, 3.571, 22.208], [3.123, 7.71, 21.93], [4.934, 6.215, 19.846], [3.399, 4.779, 15.924], [3.122, 0.987, 23.32], [8.445, 9.14, 20.045], [1.372, 7.376, 23.741], [6.981, 9.022, 13.01], [4.119, 10.108, 16.487], [6.339, 7.033, 15.793], [5.991, 7.825, 14.079], [3.08, 9.145, 18.07], [8.064, 4.156, 14.202], [1.533, 5.612, 13.064], [3.681, 1.082, 17.759], [10.072, 3.21, 14.119], [7.478, 8.791, 11.162], [7.909, 6.219, 15.062], [1.106, 10.351, 14.123], [5.319, 5.549, 15.935], [6.614, 6.718, 17.96], [5.517, 0.466, 15.63], [4.842, 2.554, 18.6], [0.999, 3.781, 13.096], [2.633, 6.506, 15.328], [9.423, 7.704, 15.193], [3.111, 6.616, 18.112], [2.906, 10.073, 15.219], [6.306, 1.425, 18.109], [7.232, 0.25, 13.704], [8.486, 1.058, 16.771], [4.919, 8.322, 16.506], [8.69, 8.198, 13.55]]}, "run_times": ["melt and quench of 2 cells with the learned potential PET-MAD, 64 runs (170 atoms): 3,307 to 7,091 s each on 4 vCPUs (AMD EPYC, Intel Xeon).", "r²SCAN relaxation, 127 runs (170 atoms): 112 to 1,051 s each on 16 vCPUs (AMD EPYC, Intel Xeon).", "HSE06 single point, 4 runs (170 atoms): 429 to 949 s each on 16 vCPUs (AMD EPYC, Intel Xeon)."]}